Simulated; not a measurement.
{"formula": "Na4Ni7(PO4)6", "space_group": "Cm", "property": "electric field gradients and quadrupole couplings", "method": {"name": "r²SCAN+U (U = 2.4 eV on Ni)", "program": "our DFT code", "known_error": "In our tests on 74 crystals, none a known magnet or with a U, 83 quadrupole couplings lay typically 10% from the measured ones, but small ones can be far off, and in four salts with nearly degenerate d orbitals Fe's Mössbauer splittings were mostly 1.6 to 3 times too large."}, "notes": ["The gradients are for atoms at rest. Vzz is the tensor's principal value of largest size. A coupling is the size of eQVzz/h, for the isotope's tabulated quadrupole moment Q (Stone, IAEA, INDC(NDS)-0833, 2021). A site's number counts its element's sites in the structure's order.", "The gradient at Ni1, Ni2, Ni3 and Ni4 is less sure than the known error says. In our repeats of gradients over 0.3 × 10²¹ V/m² that passed our other checks, our DFT code's and VASP's sizes differed by over a quarter at 17 of 48 sites of Ni and 12 of 44 of Ir, against 4% of all others.", "The gradients are those of the magnetic state, whose order, uneven filling of the orbitals or slight distortion can give a site a gradient or an asymmetry that the structure's symmetry forbids. Where it makes a site's atoms differ, the largest is given. An NQR line leaves out the hyperfine field of that order, which would split it.", "The remaining notes are on the crystal's structure and ground state.", "In our tests on oxides of divalent Mn or Ni, the gap in r²SCAN with a U was mostly too narrow, by up to 1.8 eV.", "r²SCAN+U can choose the wrong magnetic order, or give one to a crystal that really has none."], "caution": "Some of these results are doubtful; see the notes after them.", "values": {"sites": {"Na1": {"Vzz_1e21_V_per_m2": 1.63, "asymmetry": 0.5, "Vzz_axis": "along a", "isotope": "23Na", "quadrupole_coupling_size_MHz": 4.09, "highest_NQR_line_MHz": 2.13}, "Na2": {"Vzz_1e21_V_per_m2": 1.36, "asymmetry": 0.4, "Vzz_axis": "at 71° to its shortest bond (to O)", "isotope": "23Na", "quadrupole_coupling_size_MHz": 3.41, "highest_NQR_line_MHz": 1.75}, "Na3": {"Vzz_1e21_V_per_m2": 0.96, "asymmetry": 0.14, "Vzz_axis": "at 89° to its shortest bond (to O)", "isotope": "23Na", "quadrupole_coupling_size_MHz": 2.41, "highest_NQR_line_MHz": 1.21}, "Ni1": {"Vzz_1e21_V_per_m2": 3.52, "asymmetry": 0.11, "isotope": "61Ni", "quadrupole_coupling_size_MHz": 13.8, "highest_NQR_line_MHz": 6.91}, "Ni2": {"Vzz_1e21_V_per_m2": -2.11, "asymmetry": 0.59, "isotope": "61Ni", "quadrupole_coupling_size_MHz": 8.28, "highest_NQR_line_MHz": 4.38}, "Ni3": {"Vzz_1e21_V_per_m2": -4.96, "asymmetry": 0.23, "isotope": "61Ni", "quadrupole_coupling_size_MHz": 19.4, "highest_NQR_line_MHz": 9.81}, "Ni4": {"Vzz_1e21_V_per_m2": 1.51, "asymmetry": 0.77, "isotope": "61Ni", "quadrupole_coupling_size_MHz": 5.9, "highest_NQR_line_MHz": 3.23}, "P1": {"Vzz_1e21_V_per_m2": -2.24, "asymmetry": 0.51}, "P2": {"Vzz_1e21_V_per_m2": -2.83, "asymmetry": 0.0}, "P3": {"Vzz_1e21_V_per_m2": 2.32, "asymmetry": 0.96}, "P4": {"Vzz_1e21_V_per_m2": -2.04, "asymmetry": 0.91}, "O1": {"Vzz_1e21_V_per_m2": 8.33, "asymmetry": 0.73, "isotope": "17O", "quadrupole_coupling_size_MHz": 5.15, "highest_NQR_line_MHz": 1.43}, "O2": {"Vzz_1e21_V_per_m2": 7.87, "asymmetry": 0.77, "isotope": "17O", "quadrupole_coupling_size_MHz": 4.87, "highest_NQR_line_MHz": 1.34}, "O3": {"Vzz_1e21_V_per_m2": 6.59, "asymmetry": 0.05, "isotope": "17O", "quadrupole_coupling_size_MHz": 4.08, "highest_NQR_line_MHz": 1.22}, "O4": {"Vzz_1e21_V_per_m2": 6.84, "asymmetry": 0.15, "isotope": "17O", "quadrupole_coupling_size_MHz": 4.23, "highest_NQR_line_MHz": 1.26}, "O5": {"Vzz_1e21_V_per_m2": 7.94, "asymmetry": 0.9, "isotope": "17O", "quadrupole_coupling_size_MHz": 4.92, "highest_NQR_line_MHz": 1.32}, "O6": {"Vzz_1e21_V_per_m2": 9.94, "asymmetry": 0.65, "isotope": "17O", "quadrupole_coupling_size_MHz": 6.15, "highest_NQR_line_MHz": 1.72}, "O7": {"Vzz_1e21_V_per_m2": 9.47, "asymmetry": 0.53, "isotope": "17O", "quadrupole_coupling_size_MHz": 5.86, "highest_NQR_line_MHz": 1.68}, "O8": {"Vzz_1e21_V_per_m2": 8.94, "asymmetry": 0.68, "isotope": "17O", "quadrupole_coupling_size_MHz": 5.54, "highest_NQR_line_MHz": 1.54}, "O9": {"Vzz_1e21_V_per_m2": 8.3, "asymmetry": 0.35, "isotope": "17O", "quadrupole_coupling_size_MHz": 5.14, "highest_NQR_line_MHz": 1.51}, "O10": {"Vzz_1e21_V_per_m2": 8.5, "asymmetry": 0.41, "isotope": "17O", "quadrupole_coupling_size_MHz": 5.26, "highest_NQR_line_MHz": 1.53}, "O11": {"Vzz_1e21_V_per_m2": 8.76, "asymmetry": 0.75, "isotope": "17O", "quadrupole_coupling_size_MHz": 5.42, "highest_NQR_line_MHz": 1.49}, "O12": {"Vzz_1e21_V_per_m2": 9.33, "asymmetry": 0.54, "isotope": "17O", "quadrupole_coupling_size_MHz": 5.77, "highest_NQR_line_MHz": 1.65}, "O13": {"Vzz_1e21_V_per_m2": 9.67, "asymmetry": 0.52, "isotope": "17O", "quadrupole_coupling_size_MHz": 5.99, "highest_NQR_line_MHz": 1.71}, "O14": {"Vzz_1e21_V_per_m2": 7.62, "asymmetry": 0.89, "isotope": "17O", "quadrupole_coupling_size_MHz": 4.72, "highest_NQR_line_MHz": 1.27}}}, "structure": {"cell": {"a": 10.624, "b": 13.968, "c": 6.443, "beta": 104.84}, "sites": [["Na", "2a", 0, 0, 0], ["Na", "2a", 0.3472, 0, 0.0617], ["Na", "4b", 0.1604, 0.3747, -0.0024], ["Ni", "2a", 0.2733, 0, 0.5393], ["Ni", "4b", 0.1034, 0.188, 0.7202], ["Ni", "4b", 0.2728, 0.3752, 0.5374], ["Ni", "4b", 0.4435, 0.194, 0.357], ["P", "2a", 0.5821, 0, 0.5739], ["P", "2a", 0.9605, 0, 0.4966], ["P", "4b", 0.1799, 0.1887, 0.2587], ["P", "4b", 0.3663, 0.1922, 0.8217], ["O", "2a", 0.0698, 0, 0.3873], ["O", "2a", 0.4744, 0, 0.6875], ["O", "2a", 0.7186, 0, 0.7384], ["O", "2a", 0.8211, 0, 0.3436], ["O", "4b", 0.0815, 0.41, 0.4312], ["O", "4b", 0.0851, 0.2029, 0.4005], ["O", "4b", 0.1048, 0.1696, 0.0294], ["O", "4b", 0.2691, 0.1072, 0.7514], ["O", "4b", 0.2695, 0.2804, 0.2884], ["O", "4b", 0.2732, 0.2813, 0.79], ["O", "4b", 0.2813, 0.1063, 0.3286], ["O", "4b", 0.4438, 0.1698, 0.0492], ["O", "4b", 0.4631, 0.2065, 0.6823], ["O", "4b", 0.463, 0.4116, 0.6464]], "relaxed_in": "r²SCAN+U (U = 2.4 eV on Ni)", "starting_structure": "a measured one from the Crystallography Open Database"}, "ground_state": {"method": "r²SCAN+U", "program": "our DFT code", "energy_above_hull_meV_per_atom": 2, "magnetic_order": "antiferromagnetic"}, "notes_on_the_results": {"notes": ["Where the asymmetry is near 1, Vzz's sign and axis say little."]}, "run_times": {"this_property": ["Our DFT code, r²SCAN+U single point with electric field gradients (82 atoms, 48 k-points, spin-polarised): 5.0 min on 16 vCPUs (AMD EPYC)."]}}